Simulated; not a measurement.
{"formula": "RbY(SeO4)2", "space_group": "P-3", "property": "effective masses", "method": {"name": "r²SCAN without spin–orbit coupling or phonons, as the bare bands' conductivity masses, averaged over each edge's carriers at 300 K", "program": "The DFT code and BoltzTraP2 26.3.1", "known_error": "We have no test on bands as narrow as its holes', whose masses depend strongly on the functional, and whose real carriers often hop as small polarons, while in our tests the electrons' masses of 12 semiconductors were 8% off HSE06's."}, "notes": ["A carrier's mass is the harmonic mean over directions.", "The distance to the next band is the least at one k-point, among the states within 0.1 eV of the edge.", "The remaining notes are on the crystal's structure and ground state.", "The gap in r²SCAN is typically 20 to 30% too narrow, by our tests."], "caution": "The crystal's structure or ground state is in some doubt; see the notes after the results.", "structure": {"cell": {"a": 5.402, "c": 8.456}, "sites": [["Rb", "1a", 0, 0, 0], ["Y", "1b", 0, 0, 0.5], ["Se", "2d", "1/3", "2/3", 0.2669], ["O", "2d", "1/3", "2/3", 0.0761], ["O", "6g", 0.078, 0.3575, 0.3358]], "relaxed_in": "r²SCAN", "starting_structure": "a calculated one from the Alexandria database"}, "values": {"electron_mass_mₑ": 0.64, "electron_masses_by_direction_mₑ": {"in the ab plane": 0.62, "along c": 0.7}, "electron_density_of_states_mass_mₑ": 0.63, "effective_density_of_conduction_states_at_300_K_per_cm3": 1.2e+19, "conduction_bottom_at": "Γ", "distance_to_the_next_conduction_band_eV": 1.13, "hole_mass_mₑ": 11, "hole_masses_by_direction_mₑ": {"in the ab plane": 9.9, "along c": 16}, "hole_density_of_states_mass_mₑ": 19, "effective_density_of_valence_states_at_300_K_per_cm3": 2e+21, "valence_top_at": "Γ", "distance_to_the_next_valence_band_eV": 0.0}, "ground_state": {"method": "r²SCAN", "program": "dft", "energy_above_hull_meV_per_atom": 14, "magnetic_order": "none"}, "notes_on_the_results": {"notes": ["Two bands meet at the valence top, to within 5 meV.", "The remaining notes are on the crystal's structure and ground state.", "The crystal lies 14 meV per atom above another structure of this formula, one built by analogy with a form of RbLuS₂O₈, in space group P2/c."]}, "run_times": {"this_property": ["r²SCAN single point with band energies, 2 runs (12 atoms, 48 k-points): 3 s (bands at 1 k-point) and 7 s (bands at 52 k-points) on 4 vCPUs (AMD EPYC).", "r²SCAN single point with band energies, 4 runs (12 atoms, 48 k-points): from 5 s (bands at 124 k-points) to 12 s (bands at 286 k-points) on 16 vCPUs, summing to 38 s.", "BoltzTraP2, band interpolation and Boltzmann transport (12 atoms, 6 bands, 438 irreducible k-points): 6 s on 4 vCPUs (Intel Xeon).", "Together these used 11 vCPU-minutes."]}}